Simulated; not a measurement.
{"formula": "Mn3NiRh2As3", "space_group": "Amm2", "property": "orbital make-up of the electronic states", "method": {"name": "r²SCAN, with Löwdin's projections of the states", "program": "our DFT code", "known_error": "In our tests on 61 crystals, our DFT code and VASP agreed within 0.05 eV on a centre and 1 point on a share nine times in ten, but another choice of orbitals often changes a share by 10 to 60% of itself, and typically moves a centre by 0.1 eV, or by 0.3 for an early metal's d and 0.7 for a metal's p."}, "notes": ["Our DFT code projects the states on free atoms' orbitals, made orthogonal by Löwdin's method, and our own script averages over energy, so counts and shares are approximate.", "A shell's centre is the mean energy of the middle 80% of its filled states, over all its element's atoms, and its marks are the means around their 10% and 90% points. Its count includes its share of the bonds, so a formally empty shell has one too.", "Energies are from the Fermi level, and states are counted down to −12 eV, or −17 for As 4s and As 4p. A shell may have gaps between its marks, so its centre is a mean and needn't be a level. Weight in a distant band can pull a mark far out, and the centre too.", "Densities of states are of both spins, and are converged to about 5%, except beside narrow peaks and in dips. Those at the Fermi level are averaged over about 0.1 eV, so beside a steep edge they take in its tail.", "The rest of the states lies in shells that aren't named, such as most elements' outer s, or in no orbital, as between the atoms. Most metals' empty p shells aren't projected on, so their neighbours' counts and shares take in part of that weight.", "The remaining notes are on the crystal's structure and ground state.", "r²SCAN can give a metal moments that are too large, or that the real one lacks, and can choose the wrong order.", "r²SCAN's large moments on Mn made several metals' volumes over 5% too large in our tests."], "values": {"filled_shells": {"Mn 3d": {"electrons_per_atom": 5.5, "centre_eV": -3.29, "lower_mark_eV": -5.1, "upper_mark_eV": -1.3}, "Ni 3d": {"electrons_per_atom": 8.9, "centre_eV": -2.32, "lower_mark_eV": -4.2, "upper_mark_eV": -1.1}, "Rh 4d": {"electrons_per_atom": 8.3, "centre_eV": -3.12, "lower_mark_eV": -5.7, "upper_mark_eV": -1.2}, "As 4s": {"electrons_per_atom": 1.6, "centre_eV": -12.63, "lower_mark_eV": -13.5, "upper_mark_eV": -7.7}, "As 4p": {"electrons_per_atom": 3.9, "centre_eV": -4.95, "lower_mark_eV": -7.0, "upper_mark_eV": -1.3}}, "states_at_the_fermi_level_per_eV_per_atom": 0.41, "mean_states_per_eV_per_atom_in_ranges_from_the_fermi_level": {"−1.5 to 0 eV": 0.56, "−0.3 to 0 eV": 0.47, "0 to 0.3 eV": 0.4, "0 to 1.5 eV": 0.58}, "shares_at_the_fermi_level_percent": {"Rh 4d": 29, "Mn 3d": 25, "As 4p": 23, "Ni 3d": 13, "As 4s": 3, "the rest": 6}, "states_at_the_fermi_level_per_eV_per_atom_of_its_element": {"Mn 3d": 0.31, "Ni 3d": 0.48, "Rh 4d": 0.54, "As 4s": 0.041, "As 4p": 0.29}}, "structure": {"cell": {"a": 3.717, "b": 11.173, "c": 6.316}, "sites": [["Mn", "2a", 0, 0, 0], ["Mn", "4d", 0, 0.2058, 0.3797], ["Ni", "2b", 0.5, 0, 0.3323], ["Rh", "4e", 0.5, 0.1264, 0.7079], ["As", "2a", 0, 0, 0.572], ["As", "4e", 0.5, 0.1627, 0.092]], "relaxed_in": "r²SCAN", "starting_structure": "a calculated one, made by putting other elements into a structure from the Materials Project or the Crystallography Open Database and relaxing it with the learned potential PET-OMat"}, "ground_state": {"method": "r²SCAN", "program": "our DFT code", "energy_above_hull_meV_per_atom": 11, "magnetic_order": "antiferromagnetic"}, "notes_on_the_results": {"notes": ["Within 1.5 eV of the Fermi level the density of states, per eV and atom and averaged over about 0.1 eV, is highest (1.09) at +1.40 eV. Within 1.5 eV of the Fermi level it is lowest (0.31) at −0.45 eV."]}, "run_times": {"this_property": ["Our DFT code, r²SCAN single point with density of states (18 atoms, 245 k-points, 1,296-point k-mesh for the density of states, spin-polarised): 2.9 min on 16 vCPUs (AMD EPYC)."]}}